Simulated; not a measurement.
{"formula": "CsPb3Cl7", "space_group": "C2/m", "property": "electric field gradients and quadrupole couplings", "method": {"name": "r²SCAN+rVV10", "program": "dft", "known_error": "In our tests on 74 crystals, 83 quadrupole couplings of various elements lay typically 10% from the measured ones, and within 25% four times in five, though small ones can be far off."}, "notes": ["The gradients are for atoms at rest. Vzz is the tensor's principal value of largest size. A coupling is the size of eQVzz/h, for the isotope's tabulated quadrupole moment Q (Stone, IAEA, INDC(NDS)-0833, 2021). A site's number counts its element's sites in the structure's order.", "Spin–orbit coupling is left out, which can move the gradients at and beside Pb. In our tests it moved some heavy elements' by next to nothing, and Bi's in Bi₂Se₃ by over half.", "We haven't compared a gradient at Pb1 and Pb2 with measurement, so the known error doesn't cover it.", "The remaining notes are on the crystal's structure and ground state.", "Without spin–orbit coupling, the gap in r²SCAN+rVV10 of a halide of Tl or Pb is typically about 10% too narrow.", "With spin–orbit coupling a gap in r²SCAN+rVV10 is usually too narrow, so it needn't be nearer the real one than the gap without."], "structure": {"cell": {"a": 8.958, "b": 10.539, "c": 7.189, "beta": 104.72}, "sites": [["Cs", "2a", 0, 0, 0], ["Pb", "2b", 0, 0.5, 0], ["Pb", "4h", 0, 0.2705, 0.5], ["Cl", "2c", 0, 0, 0.5], ["Cl", "4i", 0.3496, 0, 0.3043], ["Cl", "8j", 0.185, 0.2981, 0.2206]], "relaxed_in": "r²SCAN+rVV10", "starting_structure": "a calculated one from the Alexandria database"}, "values": {"sites": {"Cs": {"Vzz_1e21_V_per_m2": -9.48, "asymmetry": 0.26, "isotope": "133Cs", "quadrupole_coupling_size_MHz": 0.786, "highest_NQR_line_MHz": 0.167}, "Pb1": {"Vzz_1e21_V_per_m2": -9.59, "asymmetry": 0.52}, "Pb2": {"Vzz_1e21_V_per_m2": 12.3, "asymmetry": 0.79}, "Cl1": {"Vzz_1e21_V_per_m2": 10.1, "asymmetry": 0.58, "Vzz_axis": "along b (towards a neighbouring Pb)", "isotope": "35Cl", "quadrupole_coupling_size_MHz": 20.0, "highest_NQR_line_MHz": 10.6}, "Cl2": {"Vzz_1e21_V_per_m2": -3.89, "asymmetry": 0.16, "Vzz_axis": "at 76° to its shortest bond (to Pb)", "isotope": "35Cl", "quadrupole_coupling_size_MHz": 7.69, "highest_NQR_line_MHz": 3.86}, "Cl3": {"Vzz_1e21_V_per_m2": -6.32, "asymmetry": 0.39, "Vzz_axis": "at 75° to its shortest bond (to Pb)", "isotope": "35Cl", "quadrupole_coupling_size_MHz": 12.5, "highest_NQR_line_MHz": 6.41}}}, "ground_state": {"method": "r²SCAN+rVV10", "program": "dft", "energy_above_hull_meV_per_atom": 54, "magnetic_order": "none"}, "notes_on_the_results": {"notes": ["By Löwdin's projections, Cl1's p orbital along the axis of Vzz holds 1.70 electrons, and the two across it 1.90 each on average; Cl2's p orbital along the axis of Vzz holds 1.85 electrons, and the two across it 1.79 each on average; Cl3's p orbital along the axis of Vzz holds 1.90 electrons, and the two across it 1.78 each on average. These counts move charge from anions to cations, so they compare only between sites with like neighbours, and to about 0.03 electron. In our tests such counts followed large changes of a gradient, but not always those of about 10%."]}, "run_times": {"this_property": ["r²SCAN+rVV10 single point with electric field gradients (11 atoms, 147 k-points): 11 s on 16 vCPUs (Intel Xeon).", "r²SCAN+rVV10 single point (11 atoms, 147 k-points): 16 s on 16 vCPUs (Intel Xeon).", "Together these used 7.2 vCPU-minutes."]}}